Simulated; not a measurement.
{"formula": "YAc3P2N6", "space_group": "P-3m1", "property": "spin–orbit splittings at the band edges", "method": {"name": "r²SCAN with spin–orbit coupling", "program": "dft", "known_error": "In our tests on 11 semiconductors with no atom heavier than tellurium, r²SCAN's split-off energies were typically 5% under the measured ones (in Carrier and Wei, arXiv:cond-mat/0403409), while its gaps are usually too narrow, and its spin splittings have had only one test against measurement (Sakano et al., arXiv:1205.3005)."}, "notes": ["The bands, and so the gap, were made self-consistent with spin–orbit coupling, with no atom moved.", "The crystal has an inversion, which with time reversal keeps every level twofold, so no band's spins are split.", "The remaining notes are on the crystal's structure and ground state.", "The gap in r²SCAN is typically 20 to 30% too narrow, by our tests."], "values": {"r²SCAN_gap_without_the_coupling_eV": 1.5, "r²SCAN_gap_with_the_coupling_eV": 1.5, "valence_top_at": "A", "conduction_bottom_at": "K", "valence_spin_splitting_meV": 0, "valence_spin_splitting_coefficient_α_eV_Å": 0, "conduction_spin_splitting_meV": 0, "conduction_spin_splitting_coefficient_α_eV_Å": 0}, "structure": {"cell": {"a": 5.817, "c": 6.779}, "sites": [["Y", "1a", 0, 0, 0], ["Ac", "1b", 0, 0, 0.5], ["Ac", "2d", "1/3", "2/3", 0.1574], ["P", "2d", "1/3", "2/3", 0.6902], ["N", "6i", 0.1814, 0.8186, 0.7931]], "relaxed_in": "r²SCAN", "starting_structure": "a calculated one from the Alexandria database"}, "ground_state": {"method": "r²SCAN", "program": "dft", "energy_above_hull_meV_per_atom": 12, "magnetic_order": "none"}, "notes_on_the_results": {"notes": ["Without the coupling, neither edge is a threefold level that lies clear of the other bands, so no split-off energy is given."]}, "run_times": {"this_property": ["r²SCAN+SOC single point with band energies (12 atoms, 4×4×4 k-mesh, with a search for the band edges over many further k-points): 2.3 min on 16 vCPUs (Intel Xeon)."]}}